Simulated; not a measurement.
{"formula": "TaVO5", "space_group": "Pnma", "property": "core-level shift in X-ray photoemission", "of": {"line": "V 2p", "reference": "vanadium, in space group 229"}, "method": {"name": "r²SCAN without spin–orbit coupling, with a core electron taken out of one atom in a supercell of 56 atoms, and the valence electrons relaxed (ΔSCF). Our own script subtracts the reference crystal's result", "program": "VASP 6.6.1, with our DFT code and pydefect 0.10.1 for a charged supercell's images", "known_error": "In our tests on 16 lines of oxides with a gap, 11 shifts were 0.4 to 1.5 eV above the measured ones, by 1.1 on average, and the others, which were Ti's and those of the narrow-gap Bi₂O₂Se, were up to 0.8 below them."}, "notes": ["The hole leaves the supercell charged. The screening part includes a correction of +0.47 eV for its periodic images, with the electrons' permittivity of 4.3 to 4.5 that our DFT code gives in r²SCAN.", "Counted from the valence band's top, as the known error's measurements of such crystals are too, a shift tells as much of that top as of the atom's charge. Counted from the Fermi level, as most spectra are, the line would lie higher by up to that top's real distance from the conduction band. The top is r²SCAN's, whose error differs between kinds of state, so a small shift between two crystals with unlike tops may be the functional's.", "A positive shift is a higher binding energy than the reference's. The initial-state part is from the level's depth in the ground state, and the screening part is positive where the hole is screened less well than in the reference. Satellites, vibrations and surfaces are left out.", "The level's depth is from the crystal's own cell, and the screening part from two runs of the supercell with the same settings, with the hole and without. There the hole's atom is a species of its own, and the others may have softer PAW files.", "The reference was calculated at its measured structure.", "The remaining notes are on the crystal's structure and ground state.", "In our tests on thirteen oxides of pentavalent V, the gap in r²SCAN was from 13% narrower than the measured one to 30% wider, and more often wider."], "values": {"binding_energy_from_the_valence_band_top_eV": 514.58, "binding_energy_shift_eV": 2.48, "initial_state_part_eV": 0.6, "screening_part_eV": 1.89, "counted_from": "the valence band's top", "reference_counted_from": "the Fermi level"}, "structure": {"cell": {"a": 11.896, "b": 5.549, "c": 6.975}, "sites": [["Ta", "4c", 0.0586, 0.25, 0.1573], ["V", "4c", 0.3456, 0.25, 0.9701], ["O", "4a", 0, 0, 0], ["O", "4c", 0.2046, 0.25, 0.0276], ["O", "4c", 0.4233, 0.25, 0.1767], ["O", "8d", 0.1238, -0.0006, 0.3417]], "relaxed_in": "r²SCAN", "starting_structure": "a measured one from the Crystallography Open Database"}, "ground_state": {"method": "r²SCAN", "program": "our DFT code", "energy_above_hull_meV_per_atom": 0, "magnetic_order": "none"}, "run_times": {"this_property": ["Our DFT code, r²SCAN DFPT permittivity and Born charges with their ground state (28 atoms, 48 k-points, 192-point k-mesh for the field's response in a reduced basis): 3.3 min on 16 vCPUs (AMD EPYC).", "pydefect, image-charge correction: 2 s on 4 vCPUs (Intel Xeon).", "Its runs, timed or not, include those on its reference."]}}